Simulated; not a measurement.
{"material": "amorphous Ta₇₅Al₁₄Zr₁₁ oxide", "family": "amorphous high-κ oxides", "design": {"base": "Ta", "second": "Al", "second_percent": 14, "third": "Zr", "third_percent": 11, "fourth": null, "fourth_percent": 0, "nitrogen": 0}, "nominal_atomic_percent": {"Al": 4.24, "O": 69.74, "Ta": 22.69, "Zr": 3.33}, "method": "One cell of this glass, which learned potentials quenched from the melt and DFT then relaxed. One cell's values scatter about the glass's. Springs kept the hot anions from pairing. So fast a quench leaves more disorder than a real glass has, and the composition may really crystallise or unmix. VASP then calculated the cells in r²SCAN+rVV10 at one k-point, without spin. A cell counts as relaxed if no force is over 0.15 eV/Å. A learned potential proposes how the ions follow a strain or a field, and directions in which it slides are pinned. That can leave one cell's modulus a fifth too high. The moduli are Voigt's averages, an upper bound. Neighbours are counted within 1.32 times the cation's usual distance to its three nearest anions, and their means are over the cations. The mean bond length averages each kind of bond's median. The formation energy is from the elements' crystals and molecules, whose runs had their own cutoff and k-meshes, with no correction. The electrons' responses are plain r²SCAN's. The spectrum is of independent electrons on a finer mesh, with the empty bands raised by HSE06's shift. Tauc's line is fitted where α is 30,000 to 200,000 per cm, and no gap is given where it ends well below the cells' lowest transitions. The index is at 633 nm, from ε∞ in a finite field, with that spectrum's dispersion.", "check_against_measurements": {"summary": "Against measurements on dense films and bulk glasses of oxides and oxynitrides, this method's mean error, and its root-mean-square error in a change, were: density 1% low and 5% (45 cases); Young's modulus 18% low and 21% (29 cases); index 1% high and 3% (34 cases); dielectric constant κ 3% low and 37% (76 cases); Tauc gap 13% low and 23% (31 cases, and 1 with no value). Over amorphous materials of all sorts, they were 1% high and 2% for 50 bond lengths, and 1% high and 13% for 53 coordination numbers. No formation energy or thermal conductivity was compared.", "properties": {"density": {"bar": "met", "least_change_taken_as_resolved": "12%"}, "Young's modulus": {"bar": "missed, with an error in a change of 21% (23% among films), against a bar of 11% and 64% for predicting no change", "least_change_taken_as_resolved": "26%"}, "refractive index": {"bar": "missed, with an error in a change of 4.1% among films, against a bar of 3.5% and 19% for predicting no change", "least_change_taken_as_resolved": "7%"}, "dielectric constant κ": {"bar": "missed, with an error in a change of 37% (45% among films), against a bar of 15% and 90% for predicting no change", "least_change_taken_as_resolved": "57%"}, "Tauc gap": {"bar": "missed, with an error in a change of 23%, against a bar of 9% and 39% for predicting no change", "least_change_taken_as_resolved": "26%"}, "mean bond length": {"bar": "missed, with an error in a change of 2.7% among films, against a bar of 2% and 22% for predicting no change", "least_change_taken_as_resolved": "4%"}, "mean coordination number": {"bar": "missed, with an error in a change of 13% (15% among films), against a bar of 10% and 69% for predicting no change", "least_change_taken_as_resolved": "17%"}}}, "atoms_in_the_cell": {"Al": 4, "O": 67, "Ta": 22, "Zr": 3}, "density_g_per_cm3": 7.183, "youngs_modulus_gpa": 114.22, "mean_coordination": 5.586, "mean_bond_length_angstrom": 1.972, "formation_energy_ev_per_atom": -3.116, "static_dielectric_constant": 19.302, "refractive_index": 2.091, "tauc_gap_ev": 4.786, "bulk_modulus_gpa": 78.526, "shear_modulus_gpa": 45.413, "electronic_dielectric_constant": 4.204, "hse06_gap_between_levels_at_gamma_ev": 4.807, "failures": [], "structure_from_the_learned_potential": {"cubic_cell_side_angstrom": 10.908, "positions_angstrom": {"Al": [[8.284, 4.546, 2.859], [2.304, 9.327, 9.498], [9.229, 7.78, 2.143], [10.37, 2.038, 7.275]], "O": [[8.606, 6.137, 2.004], [3.403, 0.741, 5.98], [5.356, 6.036, 5.565], [10.7, 8.412, 2.913], [3.669, 5.715, 0.214], [3.145, 5.289, 8.36], [6.043, 5.322, 9.997], [9.433, 2.065, 8.856], [3.08, 7.661, 1.815], [1.112, 2.284, 8.336], [3.138, 0.174, 9.659], [1.424, 3.866, 2.074], [2.233, 9.761, 7.754], [5.275, 4.295, 7.918], [2.811, 2.143, 3.88], [5.104, 3.372, 0.424], [9.104, 7.986, 8.726], [2.782, 1.808, 0.94], [0.261, 5.479, 8.831], [4.906, 3.328, 5.655], [6.372, 1.273, 5.581], [10.643, 2.015, 2.82], [10.658, 3.775, 6.857], [1.503, 9.46, 0.176], [5.764, 0.957, 0.239], [0.257, 8.871, 6.247], [9.54, 4.599, 4.133], [2.926, 6.63, 6.082], [6.569, 7.916, 7.622], [8.016, 2.724, 2.966], [0.798, 6.263, 0.523], [0.351, 0.718, 6.341], [8.368, 1.768, 0.642], [7.07, 0.424, 2.416], [1.424, 6.487, 3.654], [5.327, 2.41, 2.958], [8.917, 5.836, 10.214], [6.915, 9.611, 5.041], [8.498, 6.825, 5.556], [0.395, 1.469, 10.839], [8.211, 10.395, 9.843], [9.836, 10.739, 1.291], [1.382, 0.035, 2.614], [7.372, 4.16, 1.182], [3.96, 2.429, 9.218], [5.56, 7.889, 3.881], [5.272, 9.182, 1.409], [7.847, 8.733, 2.61], [8.672, 1.831, 6.475], [6.8, 4.946, 3.717], [7.975, 4.458, 6.734], [5.72, 10.021, 8.882], [8.608, 9.957, 7.133], [4.842, 10.817, 3.795], [10.692, 10.643, 8.97], [5.811, 6.467, 1.601], [6.819, 7.785, 10.527], [3.684, 8.304, 9.915], [0.724, 8.142, 9.023], [6.376, 1.766, 8.429], [2.381, 4.0, 6.403], [9.1, 0.17, 4.215], [2.158, 3.788, 10.005], [3.777, 5.126, 3.192], [0.155, 6.286, 6.13], [9.859, 8.157, 0.507], [2.24, 9.163, 4.862]], "Ta": [[10.337, 9.187, 7.896], [5.123, 0.812, 9.452], [7.352, 5.884, 0.291], [5.347, 6.008, 3.458], [4.354, 4.357, 9.869], [4.534, 1.559, 4.591], [4.005, 4.957, 6.571], [0.461, 9.662, 1.666], [4.39, 7.647, 0.58], [8.023, 0.194, 5.73], [6.408, 2.382, 1.47], [1.887, 10.527, 6.142], [1.664, 2.05, 2.445], [2.092, 1.823, 10.059], [10.582, 6.874, 10.124], [9.525, 5.169, 5.861], [9.021, 1.162, 2.56], [7.273, 8.881, 9.102], [6.245, 9.639, 2.945], [1.406, 4.221, 8.112], [9.488, 0.881, 10.217], [1.467, 7.382, 5.25]], "Zr": [[6.657, 3.002, 6.862], [6.759, 7.641, 5.717], [2.158, 5.694, 1.932]]}}, "structure_relaxed_by_dft": {"cubic_cell_side_angstrom": 10.79, "positions_angstrom": {"Al": [[8.221, 4.455, 2.798], [2.315, 9.252, 9.304], [9.18, 7.712, 2.263], [10.207, 2.034, 7.201]], "O": [[8.483, 6.107, 2.019], [3.32, 0.759, 5.962], [5.337, 5.97, 5.543], [10.662, 8.249, 3.106], [3.522, 5.691, 0.281], [3.041, 5.327, 8.25], [5.865, 5.447, 9.923], [9.34, 2.077, 8.805], [2.532, 7.779, 1.658], [1.086, 2.224, 8.237], [3.203, 0.137, 9.346], [1.338, 3.672, 1.935], [1.934, 9.646, 7.578], [5.179, 4.29, 7.854], [2.738, 2.076, 3.793], [5.06, 3.34, 0.366], [9.17, 7.955, 8.673], [2.882, 1.642, 0.87], [0.199, 5.412, 8.701], [4.815, 3.352, 5.574], [6.251, 1.274, 5.578], [10.578, 1.857, 2.969], [10.534, 3.739, 6.756], [1.518, 9.65, 0.037], [5.745, 0.917, 0.212], [0.147, 8.828, 5.99], [9.496, 4.525, 4.047], [2.837, 6.591, 5.854], [6.636, 7.679, 7.627], [7.984, 2.643, 2.926], [0.666, 5.96, 0.5], [0.243, 0.722, 6.228], [8.337, 1.713, 0.688], [6.972, 0.409, 2.4], [1.269, 6.192, 3.582], [5.283, 2.401, 2.932], [8.754, 5.797, 10.091], [6.78, 9.527, 5.053], [8.459, 6.807, 5.316], [0.458, 1.592, 0.101], [8.206, 10.307, 9.84], [9.913, 10.544, 1.377], [1.496, 10.671, 2.63], [7.277, 4.128, 1.153], [3.932, 2.394, 9.057], [5.468, 7.795, 3.884], [5.052, 9.07, 1.469], [7.77, 8.669, 2.619], [8.533, 1.883, 6.404], [6.738, 4.82, 3.682], [7.885, 4.543, 6.662], [5.785, 9.951, 8.61], [8.544, 9.853, 7.178], [4.752, 10.707, 3.777], [10.67, 10.591, 8.915], [5.617, 6.473, 1.609], [6.929, 7.824, 10.508], [3.684, 8.23, 9.776], [0.83, 8.008, 8.969], [6.397, 1.856, 8.356], [2.322, 3.95, 6.298], [8.976, 0.07, 4.264], [2.177, 3.723, 9.885], [3.689, 5.092, 3.162], [0.158, 6.28, 6.128], [9.977, 8.069, 0.653], [2.249, 9.064, 4.71]], "Ta": [[10.446, 9.122, 7.794], [5.151, 0.814, 9.278], [7.206, 5.93, 0.334], [5.294, 5.902, 3.469], [4.283, 4.322, 9.752], [4.47, 1.597, 4.543], [3.891, 4.983, 6.484], [0.689, 9.317, 1.658], [4.087, 7.603, 0.662], [7.906, 0.182, 5.767], [6.399, 2.325, 1.45], [1.798, 10.464, 5.918], [1.631, 1.867, 2.319], [2.129, 1.728, 9.909], [10.427, 6.747, 9.999], [9.443, 5.151, 5.753], [8.972, 1.008, 2.578], [7.326, 8.832, 8.996], [6.126, 9.527, 2.966], [1.369, 4.16, 8.001], [9.507, 0.897, 10.175], [1.329, 7.337, 5.022]], "Zr": [[6.588, 3.059, 6.765], [6.721, 7.56, 5.701], [2.031, 5.468, 1.889]]}}, "run_times": ["melt and quench on the learned potential PET-MAD-S 1.6 (with VASP's single points, to correct its pressure), 6 runs (96 to 103 atoms): 3,680 to 10,828 s each on 4 vCPUs (AMD EPYC, Intel Xeon).", "r²SCAN+rVV10 relaxation in VASP, 6 runs (96 to 103 atoms): 229 to 1,781 s each on 16 vCPUs (AMD EPYC, Intel Xeon).", "r²SCAN response to a field in VASP, 4 runs (96 to 103 atoms): 1,005 to 2,879 s each on 16 vCPUs (AMD EPYC, Intel Xeon).", "r²SCAN+rVV10 force constants in VASP, 4 runs (96 to 103 atoms): 428 to 870 s each on 16 vCPUs (AMD EPYC, Intel Xeon).", "r²SCAN+rVV10 elastic constants in VASP, 6 runs (96 to 103 atoms): 802 to 1,560 s each on 16 vCPUs (AMD EPYC, Intel Xeon).", "HSE06 levels in VASP, 4 runs (96 to 103 atoms): 93 to 323 s each on 16 vCPUs (AMD EPYC).", "r²SCAN optical spectrum in VASP, 4 runs (96 to 103 atoms): 349 to 795 s each on 16 vCPUs (AMD EPYC, Intel Xeon).", "r²SCAN response to a field in VASP (again, by damped steps, as the Born charges had missed their sum rule) (103 atoms): 2,183 s on 16 vCPUs (AMD EPYC)."]}